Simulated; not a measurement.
{"material": "amorphous Sm₀.₇B₀.₃O₁.₅ on Si", "family": "amorphous insulators on silicon, germanium and other cubic channels", "design": {"channel": "Si", "host": "Sm", "guest": "B", "share": 0.3, "nitrogen": 0}, "what": "one periodic stack of amorphous Sm₀.₇B₀.₃O₁.₅ and Si(001), with two interfaces", "formula": "Sm32B14O85Si88", "method": "A stack is periodic, with two abrupt interfaces on Si(001), and has no native oxide, interlayer, hydrogen or fixed charge. The insulator has just enough extra anions to take the electrons of the faces' cut bonds. The insulator was melted and quenched between the faces by the learned potential PET-MAD, with every mass set to 25 u, under restraints that keep the channel whole, its back bonds free of anions, the anions apart and the film unpolarised. Then r²SCAN relaxed it for up to about eight steps at one k-point, with the channel's inner planes held, and lined up the two sides by the potentials at their atoms. The insulator's edges are medians over 6 cells of the glass alone, which PET-MAD quenched and r²SCAN relaxed. They are from PBE0 with 1/ε∞ of exact exchange, in one snapshot of PET-MAD's zero-point and 300 K vibrations. The channel's edges are HSE06's at r²SCAN's lattice, with the valence edge raised as spin–orbit coupling raises r²SCAN's. The code is our DFT code, but for the channel's lattice and spin–orbit shift and the glass's ε∞, which are VASP's.", "check_against_measurements": {"summary": "This method failed its check, against internal photoemission from one group on 12 channels and photoemission from seven groups on silicon. Between channels, a change in the insulator's conduction edge over the channel's valence edge was 0.68 eV off (root mean square), where 0.5 was allowed and predicting no change gives 0.70. A change of insulator was 0.69 eV off for electrons, against 0.64, and 0.87 for holes, against 0.92. Without silica, both were about twice as far off as predicting no change. Against internal photoemission, the conduction edges of insulators other than silica lay 0.5 eV too low on silicon, on average, and 0.5 eV too high on germanium. Barriers for holes were 0.7 eV too high on average, and Al₂O₃'s and HfO₂'s on silicon 0.9 to 2.3 eV too high. Nine of the alloy channels weren't compared, SiGe among them. The channel's gap, which the barrier for electrons subtracts, is unchecked, as are the density, the permittivity and the bonds.", "properties": {}}, "known_limit": "Where our DFT code holds a lanthanide's 4f shell in the core, it uses pslibrary's PAW files with an added f projector. That projector was set by agreement with VASP, so a repeat in VASP isn't wholly independent.", "caveats": ["The potential feels no long-range field, and it sets where the ions near the interface end up, and so the interface's dipole. Melting eight pairs again in r²SCAN moved their mean barriers by up to 0.7 eV, and the standard errors leave that out.", "A stack has a gap if r²SCAN gives it over 0.3 eV at its one k-point. The others are averaged in, and the mean is unsound if they are the majority.", "The learned potential treated Sm as Y. DFT has Sm with its 4f shell in the core, so the edges leave out any 4f levels.", "By our own rule, a cell is partly crystallised if its cations' strongest Bragg peak is over half a perfect crystal's. Glassy ones have 0.15 to 0.4 of it, and some lie between.", "The hybrid's gaps of these glasses can miss those of real films by about 2 eV either way. Silica's is 9.9 eV against a measured 8.9 (Afanas'ev and Stesmans, 2000)."], "this_stack": {"electron_barrier_ev": 1.869, "hole_barrier_ev": 3.137, "r2scan_gap_at_one_k_point_ev": 1.266}, "mean_of_all_stacks": {"electron_barrier_ev": 2.114, "hole_barrier_ev": 2.889, "percent_with_a_gap": 100.0}, "partly_crystallised": false, "strongest_bragg_peak_of_the_cations": 0.184, "mean_atom_of_the_channel_faces": {"bonds_to_insulator_anions": 2.0, "bonds_to_insulator_cations": 0.0, "bonds_along_the_face": 0.0, "share_with_under_four_bonds": 0.0}, "largest_force_left_ev_angstrom": 0.14, "quench_ps": 13.8, "structure_from_learned_potential": {"lattice_angstrom": [[10.88, 0.0, 0.0], [0.0, 10.88, 0.0], [0.0, 0.0, 30.674]], "sites_fractional": [["Si", 0.0339, 0.0132, 0.4498], ["Si", 0.2378, 0.2249, 0.4433], ["Si", 0.0092, 0.5185, 0.4417], ["Si", 0.2174, 0.7218, 0.448], ["Si", 0.5258, 0.0275, 0.447], ["Si", 0.7364, 0.2312, 0.4436], ["Si", 0.5323, 0.5276, 0.4462], ["Si", 0.7433, 0.732, 0.4431], ["Si", 0.1271, 0.3731, 0.4017], ["Si", 0.3804, 0.1221, 0.399], ["Si", 0.127, 0.871, 0.4011], ["Si", 0.3735, 0.6235, 0.4038], ["Si", 0.6302, 0.3791, 0.4005], ["Si", 0.8823, 0.1182, 0.4037], ["Si", 0.6298, 0.8794, 0.4023], ["Si", 0.8733, 0.6236, 0.3957], ["Si", 0.9993, 0.2499, 0.3568], ["Si", 0.2521, 0.9971, 0.3555], ["Si", 0.0001, 0.753, 0.3546], ["Si", 0.2523, 0.499, 0.3565], ["Si", 0.5013, 0.2536, 0.3557], ["Si", 0.7539, 0.0, 0.3563], ["Si", 0.4982, 0.7533, 0.3577], ["Si", 0.7505, 0.4974, 0.3533], ["Si", 0.125, 0.125, 0.3103], ["Si", 0.375, 0.375, 0.3103], ["Si", 0.125, 0.625, 0.3103], ["Si", 0.375, 0.875, 0.3103], ["Si", 0.625, 0.125, 0.3103], ["Si", 0.875, 0.375, 0.3103], ["Si", 0.625, 0.625, 0.3103], ["Si", 0.875, 0.875, 0.3103], ["Si", 0.0, 0.0, 0.266], ["Si", 0.25, 0.25, 0.266], ["Si", 0.0, 0.5, 0.266], ["Si", 0.25, 0.75, 0.266], ["Si", 0.5, 0.0, 0.266], ["Si", 0.75, 0.25, 0.266], ["Si", 0.5, 0.5, 0.266], ["Si", 0.75, 0.75, 0.266], ["Si", 0.125, 0.375, 0.2217], ["Si", 0.375, 0.125, 0.2217], ["Si", 0.125, 0.875, 0.2217], ["Si", 0.375, 0.625, 0.2217], ["Si", 0.625, 0.375, 0.2217], ["Si", 0.875, 0.125, 0.2217], ["Si", 0.625, 0.875, 0.2217], ["Si", 0.875, 0.625, 0.2217], ["Si", 0.0, 0.25, 0.1773], ["Si", 0.25, 0.0, 0.1773], ["Si", 0.0, 0.75, 0.1773], ["Si", 0.25, 0.5, 0.1773], ["Si", 0.5, 0.25, 0.1773], ["Si", 0.75, 0.0, 0.1773], ["Si", 0.5, 0.75, 0.1773], ["Si", 0.75, 0.5, 0.1773], ["Si", 0.125, 0.125, 0.133], ["Si", 0.375, 0.375, 0.133], ["Si", 0.125, 0.625, 0.133], ["Si", 0.375, 0.875, 0.133], ["Si", 0.625, 0.125, 0.133], ["Si", 0.875, 0.375, 0.133], ["Si", 0.625, 0.625, 0.133], ["Si", 0.875, 0.875, 0.133], ["Si", 0.9973, 0.0005, 0.0896], ["Si", 0.2528, 0.253, 0.0879], ["Si", 0.001, 0.499, 0.0858], ["Si", 0.2506, 0.7532, 0.0892], ["Si", 0.5051, 0.9921, 0.0869], ["Si", 0.7475, 0.255, 0.0895], ["Si", 0.4943, 0.5029, 0.0896], ["Si", 0.7539, 0.7483, 0.0838], ["Si", 0.1426, 0.3883, 0.0412], ["Si", 0.3729, 0.1179, 0.0455], ["Si", 0.1198, 0.8727, 0.0456], ["Si", 0.3807, 0.6366, 0.0448], ["Si", 0.612, 0.3724, 0.046], ["Si", 0.8794, 0.1351, 0.0471], ["Si", 0.6341, 0.8779, 0.0365], ["Si", 0.8752, 0.6135, 0.0361], ["Si", 0.0185, 0.25, 0.0042], ["Si", 0.2161, 0.0251, 0.0028], ["Si", 0.034, 0.7239, 0.9975], ["Si", 0.2637, 0.5261, 0.9941], ["Si", 0.5237, 0.2123, 0.0023], ["Si", 0.7567, 0.0293, 0.9964], ["Si", 0.5092, 0.739, 0.993], ["Si", 0.7001, 0.5138, 0.9981], ["O", 0.6192, 0.0994, 0.8884], ["O", 0.7693, 0.6251, 0.7527], ["O", 0.569, 0.7577, 0.7121], ["O", 0.8324, 0.409, 0.5505], ["O", 0.0841, 0.2126, 0.6479], ["O", 0.4675, 0.9753, 0.491], ["B", 0.4579, 0.8069, 0.7054], ["O", 0.8701, 0.2664, 0.6308], ["O", 0.0594, 0.4428, 0.6085], ["O", 0.1569, 0.6358, 0.9789], ["Sm", 0.1783, 0.6629, 0.8231], ["O", 0.579, 0.2118, 0.5653], ["O", 0.494, 0.4689, 0.4914], ["O", 0.6283, 0.6413, 0.4588], ["O", 0.3891, 0.2779, 0.8704], ["O", 0.0094, 0.7987, 0.9529], ["O", 0.2568, 0.014, 0.686], ["Sm", 0.4884, 0.2712, 0.7188], ["O", 0.8138, 0.7391, 0.8336], ["B", 0.9863, 0.2158, 0.6199], ["O", 0.3399, 0.6322, 0.7732], ["O", 0.8058, 0.8222, 0.5765], ["O", 0.1357, 0.1221, 0.4616], ["O", 0.3103, 0.187, 0.5789], ["Sm", 0.5025, 0.7507, 0.8661], ["O", 0.4376, 0.9333, 0.7195], ["O", 0.4406, 0.7673, 0.9477], ["B", 0.8487, 0.6304, 0.8523], ["O", 0.6541, 0.8784, 0.8933], ["Sm", 0.7531, 0.1649, 0.8407], ["O", 0.1017, 0.515, 0.7161], ["B", 0.9416, 0.9789, 0.7234], ["O", 0.2605, 0.9209, 0.7968], ["O", 0.8411, 0.0057, 0.9533], ["Sm", 0.9568, 0.6721, 0.7174], ["Sm", 0.4745, 0.0652, 0.5949], ["O", 0.0781, 0.8007, 0.6741], ["O", 0.4533, 0.0973, 0.6662], ["O", 0.4558, 0.9626, 0.8741], ["O", 0.1126, 0.133, 0.9856], ["Sm", 0.6719, 0.5864, 0.6926], ["O", 0.544, 0.8372, 0.8041], ["Sm", 0.504, 0.3912, 0.9117], ["O", 0.9083, 0.0191, 0.8626], ["O", 0.576, 0.1739, 0.7885], ["O", 0.3637, 0.6686, 0.5771], ["Sm", 0.2291, 0.3316, 0.6203], ["O", 0.0566, 0.6525, 0.5874], ["B", 0.0129, 0.4307, 0.7096], ["B", 0.3808, 0.0204, 0.6894], ["B", 0.712, 0.9084, 0.5809], ["O", 0.0158, 0.3184, 0.73], ["O", 0.8277, 0.7715, 0.4833], ["B", 0.6592, 0.1128, 0.7616], ["O", 0.129, 0.1996, 0.7973], ["O", 0.0462, 0.9977, 0.749], ["Sm", 0.2177, 0.7899, 0.924], ["O", 0.8749, 0.8696, 0.7243], ["Sm", 0.9646, 0.7887, 0.5334], ["O", 0.2712, 0.9715, 0.9574], ["Sm", 0.1565, 0.0524, 0.553], ["Sm", 0.4284, 0.8146, 0.5312], ["Sm", 0.2128, 0.7838, 0.6185], ["B", 0.5468, 0.4919, 0.6267], ["Sm", 0.3552, 0.1126, 0.9092], ["O", 0.3464, 0.4796, 0.9542], ["O", 0.9216, 0.2687, 0.8698], ["B", 0.8553, 0.3908, 0.508], ["O", 0.857, 0.6281, 0.8974], ["Sm", 0.7193, 0.8172, 0.7733], ["O", 0.6595, 0.1412, 0.7183], ["B", 0.1131, 0.5562, 0.6091], ["Sm", 0.9981, 0.3483, 0.8079], ["Sm", 0.1613, 0.1731, 0.7209], ["Sm", 0.6933, 0.4533, 0.7942], ["Sm", 0.3054, 0.5385, 0.7032], ["O", 0.4858, 0.4851, 0.5875], ["O", 0.4589, 0.241, 0.9555], ["O", 0.7326, 0.0273, 0.7819], ["O", 0.904, 0.4631, 0.689], ["Sm", 0.8196, 0.2611, 0.707], ["O", 0.5898, 0.8919, 0.5719], ["O", 0.6734, 0.3695, 0.8654], ["O", 0.8707, 0.5186, 0.8316], ["O", 0.1007, 0.627, 0.4622], ["Sm", 0.9924, 0.1306, 0.9164], ["O", 0.2893, 0.4591, 0.5632], ["B", 0.5846, 0.9813, 0.8869], ["O", 0.1685, 0.0936, 0.8844], ["O", 0.2113, 0.5744, 0.6371], ["Sm", 0.7767, 0.2032, 0.5683], ["O", 0.3532, 0.7531, 0.688], ["O", 0.1624, 0.4592, 0.8221], ["O", 0.8347, 0.6828, 0.6559], ["O", 0.3002, 0.3344, 0.6872], ["O", 0.9144, 0.0618, 0.6916], ["O", 0.75, 0.0181, 0.6004], ["O", 0.64, 0.1243, 0.9889], ["O", 0.3206, 0.9283, 0.5768], ["Sm", 0.8377, 0.4223, 0.9049], ["O", 0.657, 0.3975, 0.7239], ["Sm", 0.0924, 0.9964, 0.8258], ["O", 0.2615, 0.7809, 0.4931], ["Sm", 0.202, 0.8533, 0.732], ["O", 0.0609, 0.9031, 0.5881], ["O", 0.9558, 0.2998, 0.959], ["O", 0.0839, 0.7315, 0.767], ["O", 0.7981, 0.2827, 0.4911], ["O", 0.9976, 0.1713, 0.5777], ["Sm", 0.2963, 0.3114, 0.8105], ["B", 0.3714, 0.545, 0.5763], ["B", 0.4276, 0.5503, 0.7872], ["O", 0.0171, 0.9621, 0.4998], ["O", 0.8143, 0.2901, 0.7835], ["O", 0.6714, 0.4777, 0.628], ["O", 0.5153, 0.5673, 0.819], ["O", 0.086, 0.8151, 0.8678], ["O", 0.6168, 0.6336, 0.9847], ["O", 0.4852, 0.5168, 0.6647], ["Sm", 0.4312, 0.3268, 0.5337], ["O", 0.6922, 0.4343, 0.9529], ["O", 0.3037, 0.2679, 0.4866], ["Sm", 0.8687, 0.5069, 0.6148], ["O", 0.3152, 0.6986, 0.8732], ["Sm", 0.8707, 0.8447, 0.8989], ["O", 0.4214, 0.4347, 0.7656], ["Sm", 0.9071, 0.8822, 0.6408], ["Sm", 0.438, 0.0015, 0.7957], ["O", 0.9315, 0.4616, 0.4833], ["O", 0.3473, 0.1706, 0.7568], ["O", 0.6293, 0.1352, 0.4608]]}, "structure_after_r2scan": {"lattice_angstrom": [[10.88, 0.0, 0.0], [0.0, 10.88, 0.0], [0.0, 0.0, 30.674]], "sites_fractional": [["Si", 0.0144, 0.0147, 0.4442], ["Si", 0.2311, 0.2198, 0.4429], ["Si", 0.0055, 0.5236, 0.4398], ["Si", 0.2082, 0.7357, 0.4453], ["Si", 0.5211, 0.0323, 0.4459], ["Si", 0.7303, 0.2351, 0.4374], ["Si", 0.5239, 0.5302, 0.4426], ["Si", 0.7345, 0.7325, 0.4415], ["Si", 0.1261, 0.3759, 0.4029], ["Si", 0.3763, 0.1248, 0.3981], ["Si", 0.116, 0.8745, 0.3977], ["Si", 0.3678, 0.6309, 0.4032], ["Si", 0.6251, 0.3853, 0.3976], ["Si", 0.872, 0.1196, 0.3988], ["Si", 0.6252, 0.8823, 0.402], ["Si", 0.8664, 0.6243, 0.3948], ["Si", 0.9998, 0.2518, 0.3563], ["Si", 0.2506, 0.9972, 0.3546], ["Si", 0.996, 0.7495, 0.3531], ["Si", 0.2504, 0.5, 0.3565], ["Si", 0.4998, 0.2528, 0.3546], ["Si", 0.749, 0.997, 0.3542], ["Si", 0.497, 0.7545, 0.3571], ["Si", 0.7502, 0.4972, 0.3515], ["Si", 0.125, 0.125, 0.3103], ["Si", 0.375, 0.375, 0.3103], ["Si", 0.125, 0.625, 0.3103], ["Si", 0.375, 0.875, 0.3103], ["Si", 0.625, 0.125, 0.3103], ["Si", 0.875, 0.375, 0.3103], ["Si", 0.625, 0.625, 0.3103], ["Si", 0.875, 0.875, 0.3103], ["Si", 0.0, 0.0, 0.266], ["Si", 0.25, 0.25, 0.266], ["Si", 0.0, 0.5, 0.266], ["Si", 0.25, 0.75, 0.266], ["Si", 0.5, 0.0, 0.266], ["Si", 0.75, 0.25, 0.266], ["Si", 0.5, 0.5, 0.266], ["Si", 0.75, 0.75, 0.266], ["Si", 0.125, 0.375, 0.2217], ["Si", 0.375, 0.125, 0.2217], ["Si", 0.125, 0.875, 0.2217], ["Si", 0.375, 0.625, 0.2217], ["Si", 0.625, 0.375, 0.2217], ["Si", 0.875, 0.125, 0.2217], ["Si", 0.625, 0.875, 0.2217], ["Si", 0.875, 0.625, 0.2217], ["Si", 0.0, 0.25, 0.1773], ["Si", 0.25, 0.0, 0.1773], ["Si", 0.0, 0.75, 0.1773], ["Si", 0.25, 0.5, 0.1773], ["Si", 0.5, 0.25, 0.1773], ["Si", 0.75, 0.0, 0.1773], ["Si", 0.5, 0.75, 0.1773], ["Si", 0.75, 0.5, 0.1773], ["Si", 0.125, 0.125, 0.133], ["Si", 0.375, 0.375, 0.133], ["Si", 0.125, 0.625, 0.133], ["Si", 0.375, 0.875, 0.133], ["Si", 0.625, 0.125, 0.133], ["Si", 0.875, 0.375, 0.133], ["Si", 0.625, 0.625, 0.133], ["Si", 0.875, 0.875, 0.133], ["Si", 0.9975, 0.9997, 0.0903], ["Si", 0.2532, 0.2522, 0.0889], ["Si", 0.0005, 0.499, 0.0865], ["Si", 0.252, 0.7513, 0.0902], ["Si", 0.5056, 0.9923, 0.0879], ["Si", 0.7493, 0.2529, 0.0899], ["Si", 0.4955, 0.5015, 0.0902], ["Si", 0.7531, 0.7482, 0.0845], ["Si", 0.1402, 0.3853, 0.0429], ["Si", 0.3754, 0.1189, 0.0471], ["Si", 0.121, 0.871, 0.0477], ["Si", 0.3802, 0.6334, 0.0459], ["Si", 0.6148, 0.3717, 0.0472], ["Si", 0.8785, 0.131, 0.0474], ["Si", 0.6325, 0.8775, 0.038], ["Si", 0.874, 0.6136, 0.0371], ["Si", 0.021, 0.2432, 0.0064], ["Si", 0.2211, 0.0208, 0.0061], ["Si", 0.0326, 0.7257, 0.0002], ["Si", 0.2572, 0.5242, 0.9975], ["Si", 0.5256, 0.2146, 0.004], ["Si", 0.7529, 0.0268, 0.9976], ["Si", 0.5103, 0.7368, 0.996], ["Si", 0.7011, 0.513, 0.9994], ["O", 0.5924, 0.0844, 0.8902], ["O", 0.7706, 0.5976, 0.7498], ["O", 0.5755, 0.7351, 0.7092], ["O", 0.836, 0.385, 0.5452], ["O", 0.0834, 0.1982, 0.6477], ["O", 0.4663, 0.9836, 0.4917], ["B", 0.4676, 0.7872, 0.7], ["O", 0.8773, 0.2166, 0.6206], ["O", 0.0654, 0.4246, 0.5978], ["O", 0.1506, 0.6327, 0.9825], ["Sm", 0.1836, 0.6464, 0.8237], ["O", 0.6113, 0.1845, 0.5598], ["O", 0.4791, 0.4605, 0.485], ["O", 0.6145, 0.6472, 0.4594], ["O", 0.3897, 0.2721, 0.8714], ["O", 0.0105, 0.7999, 0.9552], ["O", 0.2685, 0.9897, 0.6791], ["Sm", 0.496, 0.2535, 0.7084], ["O", 0.7859, 0.7091, 0.8349], ["B", 0.0019, 0.1902, 0.6143], ["O", 0.3431, 0.6226, 0.7673], ["O", 0.8264, 0.7674, 0.5707], ["O", 0.1232, 0.1166, 0.4527], ["O", 0.3441, 0.1568, 0.5741], ["Sm", 0.515, 0.7225, 0.8656], ["O", 0.4453, 0.9099, 0.7154], ["O", 0.4425, 0.7637, 0.9505], ["B", 0.8453, 0.6074, 0.8509], ["O", 0.6546, 0.8692, 0.8934], ["Sm", 0.7495, 0.15, 0.845], ["O", 0.1083, 0.4953, 0.7115], ["B", 0.951, 0.956, 0.7206], ["O", 0.2696, 0.8969, 0.7964], ["O", 0.8318, 0.9977, 0.9537], ["Sm", 0.9599, 0.6517, 0.7156], ["Sm", 0.5105, 0.0272, 0.5885], ["O", 0.0889, 0.7769, 0.6704], ["O", 0.4692, 0.0691, 0.6611], ["O", 0.4505, 0.9325, 0.874], ["O", 0.1175, 0.1278, 0.989], ["Sm", 0.6765, 0.5619, 0.6862], ["O", 0.5338, 0.8045, 0.8014], ["Sm", 0.4954, 0.3997, 0.9126], ["O", 0.9065, 0.0013, 0.8618], ["O", 0.5798, 0.1993, 0.7858], ["O", 0.3699, 0.6409, 0.5647], ["Sm", 0.2352, 0.3009, 0.6117], ["O", 0.0688, 0.6358, 0.5811], ["B", 0.019, 0.4112, 0.7033], ["B", 0.3917, 0.9971, 0.6842], ["B", 0.733, 0.8546, 0.5701], ["O", 0.0161, 0.304, 0.7272], ["O", 0.822, 0.7723, 0.4805], ["B", 0.6529, 0.114, 0.763], ["O", 0.1451, 0.1808, 0.7947], ["O", 0.0562, 0.9774, 0.7452], ["Sm", 0.2264, 0.7814, 0.9262], ["O", 0.8786, 0.8538, 0.7262], ["Sm", 0.9908, 0.7736, 0.5221], ["O", 0.2742, 0.9669, 0.9608], ["Sm", 0.1972, 0.0347, 0.5386], ["Sm", 0.4461, 0.783, 0.5183], ["Sm", 0.2323, 0.7657, 0.6118], ["B", 0.5605, 0.4631, 0.6163], ["Sm", 0.3685, 0.1018, 0.9114], ["O", 0.3325, 0.4817, 0.9553], ["O", 0.9301, 0.2488, 0.8705], ["B", 0.8597, 0.3861, 0.5027], ["O", 0.874, 0.6109, 0.8951], ["Sm", 0.7138, 0.7942, 0.7701], ["O", 0.6656, 0.1181, 0.7191], ["B", 0.1236, 0.5344, 0.6008], ["Sm", 0.0054, 0.3279, 0.8062], ["Sm", 0.169, 0.1526, 0.7167], ["Sm", 0.6873, 0.4197, 0.7902], ["Sm", 0.3118, 0.5176, 0.6958], ["O", 0.5097, 0.4713, 0.5755], ["O", 0.4588, 0.2475, 0.9579], ["O", 0.6871, 0.0122, 0.7875], ["O", 0.9169, 0.442, 0.6787], ["Sm", 0.8304, 0.2341, 0.6978], ["O", 0.6118, 0.8371, 0.5602], ["O", 0.6776, 0.3513, 0.8672], ["O", 0.8711, 0.4987, 0.8296], ["O", 0.0949, 0.6359, 0.4607], ["Sm", 0.0016, 0.1095, 0.9187], ["O", 0.3102, 0.4262, 0.5564], ["B", 0.5735, 0.9619, 0.8875], ["O", 0.1772, 0.0703, 0.8838], ["O", 0.2225, 0.5483, 0.6283], ["Sm", 0.8111, 0.1634, 0.5537], ["O", 0.3699, 0.7333, 0.6786], ["O", 0.1768, 0.4406, 0.8179], ["O", 0.8365, 0.6742, 0.6535], ["O", 0.2988, 0.3102, 0.6822], ["O", 0.9247, 0.0338, 0.6869], ["O", 0.7666, 0.9709, 0.5863], ["O", 0.6393, 0.125, 0.9888], ["O", 0.3486, 0.8994, 0.5694], ["Sm", 0.8469, 0.407, 0.9076], ["O", 0.6724, 0.3711, 0.7162], ["Sm", 0.0953, 0.9753, 0.8237], ["O", 0.2373, 0.804, 0.4915], ["Sm", 0.2184, 0.8271, 0.7295], ["O", 0.0807, 0.8876, 0.5792], ["O", 0.9613, 0.2885, 0.9602], ["O", 0.0835, 0.7197, 0.7671], ["O", 0.8125, 0.2828, 0.4803], ["O", 0.044, 0.1605, 0.5728], ["Sm", 0.3177, 0.2965, 0.8061], ["B", 0.3887, 0.5181, 0.5656], ["B", 0.4278, 0.538, 0.7815], ["O", 0.9927, 0.9712, 0.4945], ["O", 0.8195, 0.2564, 0.7825], ["O", 0.6849, 0.4568, 0.6201], ["O", 0.5022, 0.539, 0.8178], ["O", 0.0863, 0.797, 0.8682], ["O", 0.6182, 0.6328, 0.986], ["O", 0.4906, 0.4689, 0.6538], ["Sm", 0.4569, 0.2912, 0.5255], ["O", 0.6917, 0.4354, 0.9539], ["O", 0.2871, 0.2273, 0.491], ["Sm", 0.8775, 0.516, 0.6032], ["O", 0.3236, 0.6761, 0.8755], ["Sm", 0.8688, 0.8275, 0.8999], ["O", 0.4347, 0.4289, 0.7557], ["Sm", 0.9246, 0.8635, 0.6334], ["Sm", 0.449, 0.9857, 0.796], ["O", 0.9298, 0.4749, 0.4832], ["O", 0.3613, 0.1452, 0.7504], ["O", 0.6205, 0.1469, 0.4593]]}, "definitions": "The barrier for holes is the channel's valence edge less the insulator's, and that for electrons is the insulator's conduction edge less the channel's. By our own rule, the glass's valence edge passes over one filled level for every 20 anions, which in oxides usually puts it 0.2 to 0.7 eV under the highest, and with nitrogen can put it further. Its conduction edge passes over up to as many empty levels that are spread over fewer than ten atoms.", "run_times": ["r²SCAN and HSE06 on the channel's crystal in our DFT code (8 atoms): 26 s on 16 vCPUs (Intel Xeon).", "melt, quench and vibrations of the glass with PET-MAD, 6 runs (100 atoms): 1,105 to 3,260 s each on 4 vCPUs (AMD EPYC, Intel Xeon).", "r²SCAN relaxation of the glass in our DFT code, 6 runs (100 atoms): 294 to 645 s each on 16 vCPUs (AMD EPYC, Intel Xeon).", "levels of the glass in our DFT code, once with HSE06 and twice with dielectric-dependent PBE0, 6 runs (100 atoms): 169 to 279 s each on 16 vCPUs (AMD EPYC, Intel Xeon).", "melt and quench of the insulator on the channel with PET-MAD, 10 runs (219 atoms): 625 to 1,197 s each on 16 vCPUs (AMD EPYC, Intel Xeon).", "r²SCAN relaxation of the stack in our DFT code, 10 runs (219 atoms): 126 to 310 s each on 16 vCPUs (AMD EPYC, Intel Xeon)."]}